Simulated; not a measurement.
{"formula": "BaSbO2Cl", "space_group": "Cmcm", "property": "relaxed structure and formation energy", "method": {"name": "r²SCAN", "program": "dft", "known_error": "On oxides and halides in our tests, it missed measured formation enthalpies by 0.07 eV per atom and volumes by 1% on average. Its competing phases and elements may have used any of our builds. Put on one zero, their energies agreed within 0.13 meV per atom in nine of ten, but about one magnetic run in fifty ended in another state."}, "notes": ["A learned potential took the relaxation's first steps, and DFT finished it. No distortion of lower symmetry was looked for, except any that an order of spins or orbitals brings, so the crystal may be unstable against one.", "The values with spin–orbit coupling rest on a further run, with no atom moved. All the others leave it out.", "The hull is built from a list of measured and predicted phases of these elements, in the same method. Most of those were relaxed by a learned potential and then loosely by DFT, which in a few left the potential's cell as it was.", "The formation energy is relative to bcc Ba, rhombohedral Sb, O₂ molecules and Cl₂ molecules.", "Our list of phases has no other structure of this formula, so none was compared.", "The gap in r²SCAN is typically 20 to 30% too narrow, by our tests."], "values": {"formation_energy_eV_per_atom": -2.328, "energy_above_hull_meV_per_atom": 0, "cohesive_energy_eV_per_atom": 4.64, "band_gap_eV": 3.34, "gap_is_direct": false, "least_direct_gap_eV": 3.35, "density_g_per_cm3": 5.15, "volume_Å3_per_atom": 21.07, "magnetic_order": "none", "formation_energy_with_spin_orbit_eV_per_atom": -2.321, "band_gap_with_spin_orbit_eV": 3.32, "least_direct_gap_with_spin_orbit_eV": 3.33, "dimensions_of_bonding": 3, "is_polar": false, "nearest_neighbours_Å": {"Sb–O": 2.08, "Ba–O": 2.73, "Ba–Cl": 3.18}, "neighbours": {"Ba": "4 O at 2.73 Å and 4 Cl (2 at 3.18 and 2 at 3.35 Å) [BaO₄Cl₄ square antiprism]", "Sb": "4 O at 2.08 Å [SbO₄, all to one side, with angles of 75, 84 and 129°]", "O": "2 Sb at 2.08 Å (105° apart) and 2 Ba at 2.73 Å", "Cl": "4 Ba (2 at 3.18 and 2 at 3.35 Å)"}, "shortest_distances_of_other_pairs_Å": {"Sb–Sb": 3.29, "Ba–Sb": 3.89}, "lowest_mixture_of_other_formulas": [{"formula": "BaSb2O6", "space_group": "P-31m", "share_of_atoms": 0.45, "formation_energy_eV_per_atom": -2.075, "structure_is_from": "the Materials Project"}, {"formula": "Ba3SbO3Cl3", "space_group": "Pnma", "share_of_atoms": 0.333, "formation_energy_eV_per_atom": -2.706, "structure_is_by_analogy": true}, {"formula": "BaCl2", "space_group": "Fm-3m", "share_of_atoms": 0.15, "formation_energy_eV_per_atom": -2.951, "structure_is_from": "the Materials Project"}, {"formula": "Sb", "share_of_atoms": 0.067}], "energy_above_that_mixture_meV_per_atom": -49}, "measured": ["Measured at an unlisted temperature: a = 5.849 Å, b = 12.793 Å and c = 5.514 Å (Revue de Chimie Minerale 17, 102, 1980; COD 1530875). The relaxed volume is 2.1% larger. In the measured cell, the relaxed fractional coordinates put every atom within 0.02 Å of its measured place.", "Measured: volume 20.63 Å³/atom (diffraction)."], "structure": {"cell": {"a": 5.88, "b": 12.924, "c": 5.544}, "sites": [["Ba", "4c", 0, 0.1278, 0.25], ["Sb", "4c", 0, 0.4311, 0.25], ["O", "8e", 0.2837, 0, 0], ["Cl", "4c", 0, 0.7518, 0.25]], "relaxed_in": "r²SCAN", "before_relaxation": {"source": "a measured one from the Crystallography Open Database", "space_group": "Cmcm", "cell": {"a": 5.849, "b": 12.793, "c": 5.514}, "sites": [["Ba", "4c", 0, 0.1289, 0.25], ["Sb", "4c", 0, 0.4306, 0.25], ["O", "8e", 0.2839, 0, 0], ["Cl", "4c", 0, 0.7532, 0.25]]}}, "notes_on_the_results": {"notes": ["Through its 4 O and 4 Cl, Ba shares edges with 6 Ba and 2 Sb, and corners with 4 Ba and 4 Sb. Through its 4 O, Sb shares edges with 2 Ba and 2 Sb, and corners with 4 Ba.", "The BaCl₂ in the mixture lies 4 meV per atom below its usual form, which is in space group Pnma (COD 1528836).", "The relaxed crystal is itself among the listed phases, one from the Materials Project, and the Materials Project or the COD lists a sample in its space group.", "No moments survive from a start with parallel spins.", "The band gap is indirect, from the zone-boundary point k = (0.5, 0.5, 0) to a point near k = (0.35, 0.06, 0). At their nearest, the two edges' k-points lie 0.27 Å⁻¹ apart. The least direct gap lies at a point near k = (0.39, 0.03, 0). Here k is in the reciprocal axes of the conventional cell."]}, "run_times": {"relaxation_and_ground_state": ["r²SCAN single point, 3 runs (10 atoms): from 6 s (36 k-points) to 15 s (200 k-points) on 4 vCPUs (AMD EPYC), summing to 29 s.", "r²SCAN relaxation (10 atoms, 48 k-points, 6 steps): 17 s on 4 vCPUs (AMD EPYC).", "r²SCAN single point with band energies, 3 runs (10 atoms, 48 k-points): from 10 s (bands at 59 k-points) to 10 s (bands at 22 k-points) on 4 vCPUs (AMD EPYC), summing to 30 s.", "r²SCAN+SOC single point with band energies (10 atoms, 36 k-points, bands at 13 k-points): 7 s on 16 vCPUs (AMD EPYC).", "Together these used 6.9 vCPU-minutes."]}}